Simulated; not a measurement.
{"material": "amorphous SiO₂/largely crystalline HfO₂ with an oxide layer of 50% Dy and 50% Gd, at 3.6×10¹⁴ cations/cm²", "family": "thinner and thicker dipole layers between amorphous silica and largely crystalline hafnia", "design": {"dopant": "Dy", "codopant": "Gd", "share": 50, "cations": 4}, "added_cations_1e14_per_cm2": {"Dy": 1.81, "Gd": 1.81}, "method": "Learned potentials made this structure. NEP89 quenched the two films, and PET-MAD relaxed them, and then, with every mass set to 25 u, melted the middle of the stack at 5000 K, held it at 3200 K for 4.5 ps, cooled it to 1400 K in 9 ps and then to 100 K, and relaxed it. r²SCAN in VASP at 420 eV (PAW, Γ point, dipole correction) then relaxed it for up to 12 steps, towards 0.12 eV/Å. Atoms tagged 0 stayed where the potentials put them, and those tagged 2 moved as one body. A threshold shift is the vacuum step of a blank, which is the same stack with a layer of HfO₂, less this stack's. The learned potential is poor for open 4f shells, so it melted Y in place of Dy, and only the DFT relaxation tells the two apart. There Dy is trivalent, with its 4f electrons held in the core, so their levels are left out of the gap. The learned potential is poor for open 4f shells, so it melted Y in place of Gd, and only the DFT relaxation tells the two apart. There Gd is trivalent, with its 4f electrons held in the core, so their levels are left out of the gap. Our DFT code has no PAW file of Eu, Gd or Yb with 4f in the core, so VASP calculated these cells. The undoped ones are our DFT code's. The blank's layer has as many cations as this one. What HSE06 adds to the blank is taken from a blank with eight. No cell was tested for whether bonds still join the silica to the hafnia.", "check_against_measurements": "At this dose the method failed its check. With La, Al and Y, mean shifts from the blank were 0.165 V off, where predicting no shift gives 0.166, though the three came out in the measured order. From the stack with no layer, which wasn't the check's zero, they were 0.05 V off. The measured values were interpolated or scaled from other doses, and the other elements and quantities are unchecked at this one. Measured with Dy alone, in other stacks: about −0.25 V from a 1 nm cap, of which an unknown share reached the interface (Van Elshocht et al., Journal of Vacuum Science and Technology B 27, 209, 2009). Measured with Gd alone, in other stacks: about −0.35 V from a cap of unknown dose, though +0.11 V without the gate's silicon overlayer (Caraveo-Frescas et al., Applied Physics Letters, 2012).", "limits": "There is no silicon channel, gate metal or fixed charge, and the layer was put at the interface by hand. The potentials have no explicit long-range electrostatics. PET-MAD's energies favour large dipoles more than r²SCAN's do, so it probably exaggerates differences between layers. The slab's free faces can set its gap. The melt's height is fixed by an assumed volume for each oxide, which the added thickness mostly repeats.", "note": "This is one small glass. Its step scatters from glass to glass by 0.6 to 1.2 V, depending on the layer, so only the mean of many is a prediction. A state's shares are of its weight inside VASP's PAW spheres, and another division would give other shares.", "caution": "Some of these results are doubtful; see the notes after them.", "zero_of_the_shifts": "The blank only adds HfO₂ to HfO₂, which should shift nothing, yet its vacuum step lies 0.21 ± 0.05 V from that of the stack with no layer, for an unknown cause. So the zero of these shifts is unsure by about that much, and those from the blank were mostly more negative than the measured ones.", "threshold_shift_of_all_cells_V": {"mean": -0.305, "standard_error": 0.072, "cells": 127, "mean_from_the_stack_with_no_layer": -0.09}, "r2SCAN": {"vacuum_step_hafnia_less_silica_eV": 0.135, "slab_gap_eV": 3.864, "highest_filled_state_shares": {"O": 0.9, "Si": 0.0, "Hf": 0.05, "Gd": 0.0, "Dy": 0.04}, "lowest_empty_state_shares": {"O": 0.56, "Si": 0.34, "Hf": 0.02, "Gd": 0.05, "Dy": 0.04}, "threshold_shift_V": -1.806, "largest_force_left_eV_per_angstrom": 0.06, "dopants": {"Dy": {"effective_coordination_number": 4.5, "oxygen_bond_angstrom": 2.233, "share_of_its_oxygens_on_Si": 0.67, "share_of_its_oxygens_on_Hf": 0.58}, "Gd": {"effective_coordination_number": 4.31, "oxygen_bond_angstrom": 2.229, "share_of_its_oxygens_on_Si": 0.62, "share_of_its_oxygens_on_Hf": 0.38}}, "Si_O_Si_bridges": 42, "oxygens_on_one_Si": 12, "O_O_bonds": 0}, "structure_from_the_learned_potentials": {"cell_angstrom": [10.5, 10.5, 28.0], "elements": "O Si O O O O O O O O O O O Si Si Si O O Si Si O O O O Si Si O Si Si O Si O Si O O O O Si O Si Si O O O Si O O O O O Si O O O O O O O Si O Si O Si O O Si Si Si Si O O O Hf O O Hf Hf O O O O O O O O O O O O Hf O O O Hf O Hf O O O O O O Hf O Hf O O Hf Hf Hf O O Hf O O O Hf Hf O O O O Hf O Hf Hf O Hf O Hf O Hf O O Hf Hf O O O Hf O O O Hf O Gd O Dy O O Gd O Dy O", "tags": "0110011100010000110011011111000110010011100000101001011000011110001100111112112222211121222111121121222111221121222211221121212211222112221112121111111111", "positions_angstrom": [[9.02, 7.674, 6.165], [8.86, 6.987, 12.097], [3.411, 7.784, 10.839], [6.569, 7.898, 8.775], [5.704, 0.952, 7.817], [2.357, 6.162, 12.615], [7.583, 5.963, 12.278], [2.509, 1.702, 9.946], [7.184, 9.766, 6.227], [5.627, 4.313, 5.599], [6.888, 3.154, 7.484], [1.627, 4.237, 11.044], [9.786, 10.264, 6.125], [10.114, 6.482, 6.503], [3.222, 9.884, 6.445], [6.782, 3.162, 5.855], [2.113, 1.452, 16.466], [4.065, 6.6, 15.714], [4.653, 4.762, 6.865], [9.652, 3.538, 6.14], [5.687, 5.849, 10.473], [1.789, 9.476, 9.843], [3.261, 10.345, 7.997], [5.798, 2.236, 9.891], [5.979, 5.723, 12.084], [2.122, 7.875, 9.844], [7.092, 10.153, 10.092], [2.325, 0.076, 15.551], [9.175, 4.836, 8.762], [6.327, 1.685, 5.365], [5.993, 0.391, 6.293], [0.232, 2.012, 11.126], [7.044, 0.42, 13.512], [0.166, 2.249, 5.998], [3.303, 5.57, 6.44], [9.094, 7.806, 13.424], [5.41, 5.811, 7.83], [2.508, 6.942, 6.857], [6.509, 1.554, 14.522], [6.836, 1.167, 10.616], [7.78, 8.788, 9.51], [2.224, 7.022, 8.45], [3.272, 8.268, 6.365], [9.987, 6.098, 8.095], [8.67, 9.215, 6.656], [1.891, 0.118, 5.824], [8.52, 7.894, 10.712], [4.352, 3.371, 7.701], [8.226, 1.967, 10.583], [10.084, 5.055, 5.693], [0.534, 0.724, 6.527], [9.597, 4.223, 10.189], [1.067, 7.062, 6.146], [2.38, 2.157, 12.569], [5.525, 4.488, 13.036], [8.748, 9.251, 8.277], [8.274, 3.358, 5.284], [9.363, 3.619, 7.723], [5.638, 2.512, 8.29], [6.239, 0.965, 12.133], [9.358, 2.953, 11.162], [5.043, 6.941, 12.701], [1.15, 5.73, 11.601], [4.597, 10.316, 5.725], [0.81, 0.624, 8.157], [6.348, 6.304, 9.03], [1.783, 2.592, 11.15], [3.464, 7.366, 12.418], [2.168, 0.381, 9.047], [7.698, 5.417, 9.026], [9.204, 3.24, 12.719], [0.986, 6.95, 10.544], [3.28, 7.603, 17.363], [5.306, 4.241, 17.07], [7.12, 9.406, 18.944], [1.951, 0.89, 22.284], [1.8, 10.361, 18.577], [1.604, 6.677, 17.708], [3.7, 7.288, 22.715], [3.7, 10.095, 22.656], [7.199, 10.097, 22.664], [7.202, 2.039, 22.714], [3.701, 4.846, 22.661], [3.561, 0.956, 18.564], [7.095, 3.707, 19.147], [7.424, 6.084, 18.232], [8.94, 4.893, 20.708], [1.101, 10.398, 14.552], [8.949, 7.614, 20.9], [8.95, 0.892, 22.286], [5.449, 10.141, 20.702], [5.688, 1.433, 17.408], [3.376, 8.457, 13.571], [5.27, 10.141, 18.44], [0.303, 9.045, 19.112], [1.951, 6.14, 22.288], [3.955, 6.228, 18.646], [6.433, 9.495, 13.999], [8.939, 10.141, 20.702], [8.763, 2.721, 17.567], [7.198, 4.848, 22.669], [5.449, 4.892, 20.707], [5.452, 0.891, 22.288], [7.284, 3.983, 15.363], [5.744, 5.224, 18.716], [3.627, 8.918, 19.017], [3.7, 2.036, 22.714], [0.201, 3.477, 21.188], [0.313, 2.732, 17.034], [2.101, 5.047, 18.64], [1.948, 4.888, 20.706], [9.182, 8.364, 17.039], [3.702, 8.726, 21.185], [1.951, 2.362, 20.896], [5.451, 7.613, 20.902], [1.948, 10.137, 20.701], [5.5, 4.993, 15.181], [8.803, 4.637, 18.432], [0.198, 10.096, 22.654], [0.201, 7.288, 22.714], [2.252, 9.408, 16.75], [0.14, 0.909, 18.091], [0.201, 8.725, 21.184], [8.167, 0.239, 16.505], [7.2, 3.482, 21.191], [9.045, 9.818, 18.255], [7.202, 7.29, 22.716], [3.701, 3.477, 21.188], [0.269, 3.91, 19.008], [7.288, 2.026, 16.41], [0.202, 2.037, 22.713], [8.949, 6.142, 22.291], [5.453, 2.364, 20.902], [9.846, 4.79, 16.662], [5.007, 8.265, 14.819], [5.452, 6.141, 22.292], [8.951, 2.365, 20.9], [0.199, 4.846, 22.659], [5.022, 8.937, 16.765], [3.827, 2.625, 17.271], [3.727, 3.668, 19.064], [1.95, 7.611, 20.898], [2.096, 3.808, 17.087], [7.2, 8.731, 21.188], [6.538, 6.905, 15.037], [0.01, 1.314, 13.474], [8.619, 0.234, 13.423], [8.278, 8.672, 15.203], [4.21, 3.27, 15.2], [10.213, 2.645, 15.123], [9.189, 4.552, 14.6], [10.139, 5.846, 12.253], [4.372, 1.958, 13.624], [3.789, 0.246, 14.871]]}, "structure_after_r2SCAN": {"cell_angstrom": [10.5, 10.5, 28.0], "elements": "O Si O O O O O O O O O O O Si Si Si O O Si Si O O O O Si Si O Si Si O Si O Si O O O O Si O Si Si O O O Si O O O O O Si O O O O O O O Si O Si O Si O O Si Si Si Si O O O Hf O O Hf Hf O O O O O O O O O O O O Hf O O O Hf O Hf O O O O O O Hf O Hf O O Hf Hf Hf O O Hf O O O Hf Hf O O O O Hf O Hf Hf O Hf O Hf O Hf O O Hf Hf O O O Hf O O O Hf O Gd O Dy O O Gd O Dy O", "tags": "0110011100010000110011011111000110010011100000101001011000011110001100111112112222211121222111121121222111221121222211221121212211222112221112121111111111", "positions_angstrom": [[9.02, 7.674, 6.165], [8.871, 7.04, 12.064], [3.461, 7.79, 10.788], [6.569, 7.898, 8.775], [5.704, 0.952, 7.817], [2.371, 6.274, 12.598], [7.588, 6.02, 12.226], [2.493, 1.742, 9.895], [7.184, 9.766, 6.227], [5.627, 4.313, 5.599], [6.888, 3.154, 7.484], [1.672, 4.346, 10.964], [9.786, 10.264, 6.125], [10.114, 6.482, 6.503], [3.222, 9.884, 6.445], [6.782, 3.162, 5.855], [2.155, 1.818, 16.312], [4.102, 6.916, 15.67], [4.653, 4.762, 6.865], [9.652, 3.538, 6.14], [5.666, 5.848, 10.441], [1.806, 9.496, 9.85], [3.261, 10.345, 7.997], [5.807, 2.266, 9.881], [5.987, 5.745, 12.036], [2.15, 7.901, 9.832], [7.079, 10.182, 10.071], [2.403, 0.415, 15.449], [9.175, 4.836, 8.762], [6.327, 1.685, 5.365], [5.993, 0.391, 6.293], [0.264, 2.133, 11.128], [7.114, 0.636, 13.507], [0.166, 2.249, 5.998], [3.303, 5.57, 6.44], [9.113, 7.79, 13.434], [5.41, 5.811, 7.83], [2.508, 6.942, 6.857], [6.608, 1.831, 14.451], [6.88, 1.212, 10.579], [7.764, 8.815, 9.505], [2.224, 7.022, 8.45], [3.272, 8.268, 6.365], [9.987, 6.098, 8.095], [8.67, 9.215, 6.656], [1.891, 0.118, 5.824], [8.529, 7.95, 10.699], [4.352, 3.371, 7.701], [8.282, 1.985, 10.45], [10.084, 5.055, 5.693], [0.534, 0.724, 6.527], [9.63, 4.271, 10.175], [1.067, 7.062, 6.146], [2.467, 2.338, 12.502], [5.536, 4.498, 12.948], [8.748, 9.251, 8.277], [8.274, 3.358, 5.284], [9.363, 3.619, 7.723], [5.638, 2.512, 8.29], [6.328, 1.098, 12.103], [9.342, 2.999, 11.127], [5.061, 6.945, 12.683], [1.179, 5.809, 11.577], [4.597, 10.316, 5.725], [0.81, 0.624, 8.157], [6.348, 6.304, 9.03], [1.82, 2.695, 11.094], [3.514, 7.452, 12.393], [2.168, 0.381, 9.047], [7.698, 5.417, 9.026], [9.068, 3.324, 12.648], [0.984, 7.037, 10.538], [3.324, 7.999, 17.292], [5.324, 4.61, 16.958], [7.168, 9.84, 18.819], [2.006, 1.378, 22.136], [1.847, 10.797, 18.453], [1.649, 7.073, 17.583], [3.755, 7.777, 22.567], [3.755, 10.584, 22.508], [7.254, 10.586, 22.516], [7.257, 2.527, 22.566], [3.756, 5.334, 22.513], [3.609, 1.369, 18.425], [7.141, 4.151, 19.002], [7.443, 6.479, 18.033], [8.995, 5.381, 20.56], [1.182, 10.592, 14.477], [9.004, 8.102, 20.752], [9.004, 1.38, 22.138], [5.504, 10.629, 20.554], [5.746, 1.811, 17.299], [3.479, 8.633, 13.455], [5.322, 10.549, 18.319], [0.365, 9.503, 18.975], [2.006, 6.629, 22.14], [3.999, 6.637, 18.544], [6.485, 9.731, 14.0], [8.994, 10.63, 20.554], [8.808, 3.142, 17.448], [7.253, 5.336, 22.521], [5.504, 5.38, 20.559], [5.506, 1.379, 22.14], [7.275, 4.287, 15.251], [5.782, 5.633, 18.576], [3.682, 9.353, 18.896], [3.755, 2.525, 22.566], [0.256, 3.965, 21.04], [0.352, 3.145, 16.929], [2.151, 5.449, 18.508], [2.003, 5.376, 20.558], [9.228, 8.748, 16.979], [3.757, 9.214, 21.037], [2.006, 2.85, 20.748], [5.506, 8.102, 20.754], [2.003, 10.625, 20.553], [5.503, 5.281, 15.105], [8.842, 5.065, 18.291], [0.253, 10.584, 22.506], [0.256, 7.777, 22.566], [2.336, 9.792, 16.676], [0.193, 1.348, 17.97], [0.256, 9.214, 21.036], [8.265, 0.637, 16.406], [7.255, 3.97, 21.043], [9.095, 10.237, 18.142], [7.257, 7.778, 22.568], [3.756, 3.966, 21.04], [0.314, 4.357, 18.866], [7.352, 2.389, 16.32], [0.257, 2.525, 22.565], [9.004, 6.631, 22.143], [5.508, 2.852, 20.754], [9.875, 5.175, 16.519], [5.062, 8.517, 14.777], [5.506, 6.63, 22.144], [9.006, 2.854, 20.752], [0.254, 5.335, 22.511], [5.074, 9.28, 16.661], [3.859, 3.006, 17.166], [3.784, 4.101, 18.929], [2.005, 8.099, 20.75], [2.144, 4.178, 16.979], [7.255, 9.219, 21.04], [6.578, 7.169, 14.958], [0.042, 1.532, 13.489], [8.683, 0.348, 13.42], [8.359, 8.905, 15.126], [4.235, 3.579, 15.12], [10.268, 3.012, 15.026], [9.188, 4.9, 14.461], [10.155, 5.896, 12.203], [4.482, 2.294, 13.523], [3.847, 0.572, 14.732]]}, "notes_on_the_results": {"known_limit": "Where our DFT code holds a lanthanide's 4f shell in the core, it uses pslibrary's PAW files with an added f projector. That projector was set by agreement with VASP, so a repeat in VASP isn't wholly independent. "}, "run_times": ["melt and quench of 2 cells with the learned potential PET-MAD, 64 runs (154 atoms): 1,922 to 4,210 s each on 4 vCPUs (AMD EPYC, Intel Xeon).", "r²SCAN relaxation in VASP, 128 runs (154 atoms): 624 to 10,352 s each on 16 vCPUs (AMD EPYC, Intel Xeon).", "HSE06 single point in VASP, 4 runs (154 atoms): 999 to 1,909 s each on 16 vCPUs (AMD EPYC, Intel Xeon)."]}